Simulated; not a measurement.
{"series": "Permittivity and gap: anatase TiO₂, as a (hkl) film at −0.5% biaxial strain", "what_changes": "the film's plane", "about": "These values are gathered from the members' own records, and the series may have further members that aren't given here. A pair of members is compared in the methods that have both. The methods disagree on it if two put it in opposite orders, each by more than any stated margin, and it's otherwise too close to tell if one is within that margin. Signs are counted likewise. A percentage is null where the mean size is within the margin. Agreement between methods doesn't show that they're right.", "quantities": [{"quantity": "1000 over the static permittivity normal to the film", "methods_and_checks": ["DFT in VASP at 0 K, in small ordered cells, from structures that the learned potential PET-MAD proposed. Each functional has its own relaxations. A ferroelectric cell's permittivity is that of one frozen domain. So a dopant or strain that makes it more polar can lower it here, and yet raise it at room temperature, by bringing the Curie point nearer. No such permittivity has a check against measurements. Of the checks against measurements that bear on such cells, r²SCAN+rVV10 passed 1 and missed 3, as the members' records say."], "members": [{"member": "(001)", "r²SCAN+rVV10": 35.9, "PBEsol": 33.7, "LDA": 36.4}, {"member": "(100)", "r²SCAN+rVV10": 16.5, "PBEsol": 14.9, "LDA": 17.7}, {"member": "(101)", "r²SCAN+rVV10": 17.8, "PBEsol": 16.2, "LDA": 19.1}, {"member": "(112)", "r²SCAN+rVV10": 19.5, "PBEsol": 17.8, "LDA": 20.8}], "agreement": {"margin": 0.5, "all methods": {"on_each_member's_sign": {"agree": 4, "disagree": 0}, "on_each_pair's_order": {"agree": 6, "disagree": 0}}, "PBEsol against r²SCAN+rVV10": {"on_each_member's_sign": {"agree": 4, "disagree": 0}, "on_each_pair's_order": {"agree": 6, "disagree": 0}, "mean_difference": -1.77, "mean_absolute_difference_as_percent_of_the_mean_size": 7.9, "mean_absolute_difference_in_changes_between_members_as_percent_of_their_mean_size": 3.2}, "LDA against r²SCAN+rVV10": {"on_each_member's_sign": {"agree": 4, "disagree": 0}, "on_each_pair's_order": {"agree": 6, "disagree": 0}, "mean_difference": 1.08, "mean_absolute_difference_as_percent_of_the_mean_size": 4.8, "mean_absolute_difference_in_changes_between_members_as_percent_of_their_mean_size": 4.2}}}, {"quantity": "1000 over the mean static permittivity", "methods_and_checks": ["DFT in VASP at 0 K, in small ordered cells, from structures that the learned potential PET-MAD proposed. Each functional has its own relaxations. A ferroelectric cell's permittivity is that of one frozen domain. So a dopant or strain that makes it more polar can lower it here, and yet raise it at room temperature, by bringing the Curie point nearer. No such permittivity has a check against measurements. Of the checks against measurements that bear on such cells, r²SCAN+rVV10 passed 1 and missed 3, as the members' records say."], "members": [{"member": "(001)", "r²SCAN+rVV10": 22.8, "PBEsol": 21.1, "LDA": 24.1}, {"member": "(100)", "r²SCAN+rVV10": 21.3, "PBEsol": 19.6, "LDA": 22.7}, {"member": "(101)", "r²SCAN+rVV10": 21.5, "PBEsol": 19.8, "LDA": 22.9}, {"member": "(112)", "r²SCAN+rVV10": 21.4, "PBEsol": 19.7, "LDA": 22.7}], "agreement": {"margin": 0.4, "all methods": {"on_each_member's_sign": {"agree": 4, "disagree": 0}, "on_each_pair's_order": {"agree": 3, "disagree": 0, "too_close_to_tell": 3}}, "PBEsol against r²SCAN+rVV10": {"on_each_member's_sign": {"agree": 4, "disagree": 0}, "on_each_pair's_order": {"agree": 3, "disagree": 0, "too_close_to_tell": 3}, "mean_difference": -1.7, "mean_absolute_difference_as_percent_of_the_mean_size": 7.8, "mean_absolute_difference_in_changes_between_members_as_percent_of_their_mean_size": 0.0}, "LDA against r²SCAN+rVV10": {"on_each_member's_sign": {"agree": 4, "disagree": 0}, "on_each_pair's_order": {"agree": 3, "disagree": 0, "too_close_to_tell": 3}, "mean_difference": 1.35, "mean_absolute_difference_as_percent_of_the_mean_size": 6.2, "mean_absolute_difference_in_changes_between_members_as_percent_of_their_mean_size": 8.7}}}, {"quantity": "the permittivity between fields of ±1 MV/cm normal to the film", "methods_and_checks": ["DFT in VASP at 0 K, in small ordered cells, from structures that the learned potential PET-MAD proposed. Each functional has its own relaxations. Of the checks against measurements that bear on such cells, r²SCAN+rVV10 passed none and missed 1, as the members' records say."], "members": [{"member": "(001)", "r²SCAN+rVV10": 27.9, "PBEsol": 29.7, "LDA": 27.5}, {"member": "(100)", "r²SCAN+rVV10": 60.3, "PBEsol": 66.6, "LDA": 56.1}, {"member": "(101)", "r²SCAN+rVV10": 55.7, "PBEsol": 61.2, "LDA": 52.1}, {"member": "(112)", "r²SCAN+rVV10": 51.2, "PBEsol": 55.8, "LDA": 48.0}], "agreement": {"margin": 1.7, "all methods": {"on_each_member's_sign": {"agree": 4, "disagree": 0}, "on_each_pair's_order": {"agree": 6, "disagree": 0}}, "PBEsol against r²SCAN+rVV10": {"on_each_member's_sign": {"agree": 4, "disagree": 0}, "on_each_pair's_order": {"agree": 6, "disagree": 0}, "mean_difference": 4.55, "mean_absolute_difference_as_percent_of_the_mean_size": 9.3, "mean_absolute_difference_in_changes_between_members_as_percent_of_their_mean_size": 14.2}, "LDA against r²SCAN+rVV10": {"on_each_member's_sign": {"agree": 4, "disagree": 0}, "on_each_pair's_order": {"agree": 6, "disagree": 0}, "mean_difference": -2.85, "mean_absolute_difference_as_percent_of_the_mean_size": 5.8, "mean_absolute_difference_in_changes_between_members_as_percent_of_their_mean_size": 11.6}}}, {"quantity": "the gap, in eV", "methods_and_checks": ["DFT in VASP at 0 K, in small ordered cells, from structures that the learned potential PET-MAD proposed. Each functional has its own relaxations, but for the hybrids and any G₀W₀, which are on the r²SCAN+rVV10 structures. Of the checks against measurements that bear on such cells, HSE06 passed 1 and missed none, as the members' records say."], "members": [{"member": "(001)", "r²SCAN+rVV10": 2.59, "PBEsol": 2.19, "LDA": 2.16, "HSE06": 3.74, "dielectric-dependent hybrid": 3.55, "G₀W₀": 3.96}, {"member": "(100)", "r²SCAN+rVV10": 2.54, "PBEsol": 2.13, "LDA": 2.1, "HSE06": 3.68, "dielectric-dependent hybrid": 3.49}, {"member": "(101)", "r²SCAN+rVV10": 2.54, "PBEsol": 2.14, "LDA": 2.11, "HSE06": 3.69, "dielectric-dependent hybrid": 3.5}, {"member": "(112)", "r²SCAN+rVV10": 2.54, "PBEsol": 2.13, "LDA": 2.1, "HSE06": 3.68, "dielectric-dependent hybrid": 3.49}], "agreement": {"margin": 0.02, "all methods": {"on_each_member's_sign": {"agree": 4, "disagree": 0}, "on_each_pair's_order": {"agree": 3, "disagree": 0, "too_close_to_tell": 3}}, "PBEsol against r²SCAN+rVV10": {"on_each_member's_sign": {"agree": 4, "disagree": 0}, "on_each_pair's_order": {"agree": 3, "disagree": 0, "too_close_to_tell": 3}, "mean_difference": -0.405, "mean_absolute_difference_as_percent_of_the_mean_size": 15.9, "mean_absolute_difference_in_changes_between_members_as_percent_of_their_mean_size": 26.7}, "LDA against r²SCAN+rVV10": {"on_each_member's_sign": {"agree": 4, "disagree": 0}, "on_each_pair's_order": {"agree": 3, "disagree": 0, "too_close_to_tell": 3}, "mean_difference": -0.435, "mean_absolute_difference_as_percent_of_the_mean_size": 17.0, "mean_absolute_difference_in_changes_between_members_as_percent_of_their_mean_size": 26.7}, "HSE06 against r²SCAN+rVV10": {"on_each_member's_sign": {"agree": 4, "disagree": 0}, "on_each_pair's_order": {"agree": 3, "disagree": 0, "too_close_to_tell": 3}, "mean_difference": 1.15, "mean_absolute_difference_as_percent_of_the_mean_size": 44.9, "mean_absolute_difference_in_changes_between_members_as_percent_of_their_mean_size": 26.7}, "dielectric-dependent hybrid against r²SCAN+rVV10": {"on_each_member's_sign": {"agree": 4, "disagree": 0}, "on_each_pair's_order": {"agree": 3, "disagree": 0, "too_close_to_tell": 3}, "mean_difference": 0.955, "mean_absolute_difference_as_percent_of_the_mean_size": 37.4, "mean_absolute_difference_in_changes_between_members_as_percent_of_their_mean_size": 26.7}}}]}